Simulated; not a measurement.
{"property": "adsorption energy", "adsorbate": "SiH(NMe2)3", "adsorbate_name": "tris(dimethylamino)silane", "adsorbate_formula": "C6H19N3Si", "surface": "bare monoclinic HfO₂(-111)", "series": ["Adsorption of the dimethylaminosilanes on bare monoclinic HfO₂(-111), changing the number of amino groups", "Adsorption of SiH(NMe2)3 on bare oxides, changing the oxide", "Adsorption of SiH(NMe2)3 on monoclinic HfO₂(-111), changing how the surface is ended"], "definition": "The energy of the slab with one adsorbate, less those of the relaxed clean slab and the free adsorbate, so that a negative one means binding. It has no zero-point, thermal or spin–orbit term.", "method": "Plane-wave PAW DFT, with a dipole correction and Gaussian smearing of 0.01 eV, extrapolated to none. r²SCAN+rVV10 relaxed the slabs at a cutoff of 570 eV with the Γ point. rev-vdW-DF2, RPBE-D3, HSE06-D3 and ωB97M-V are self-consistent single points on those structures, at 510 eV (570 for ωB97M-V). D3 is the dftd3 library's, with zero damping for RPBE and Becke–Johnson damping for HSE06. The free adsorbate is in a box, at Γ, relaxed from a conformer that the learned potential OrbMol chose. The DFT code's cutoffs are the middle of a smooth edge, and its single points have its search for lower electronic states. The slab's runs have no spin, and that with the adsorbate was tested for a magnetic state.", "slab": "The slab was cut from the bulk crystal, with 3 trilayers, of which the lowest is held. Its back is bare and relaxed. Its cell has 72 O and 36 Hf, and one adsorbate on one side, which is 0.76 per nm².", "search": "The learned potential PET-MAD with D3 and another learned potential proposed poses from 240 starts and 48 further moves. DFT took a few steps in 10 trials, and went on to relax 5. The search was for the whole molecule, and didn't look for its reactions, whose products may lie much lower. Starts were put in contact, so a barrier may lie between the gas and a structure here.", "known_errors": "Against 25 measured energies of small molecules on bare MgO, TiO₂ and ZnO, r²SCAN+rVV10 passed our check. It missed them by 0.12 eV on average (20% of their mean), always binding too strongly, and changes between like cases by 0.08 eV (23%). The other methods' errors in the energies were 9% in rev-vdW-DF2, 17% in RPBE-D3, 24% in HSE06-D3 and 19% in ωB97M-V. None of those adsorbates had Si, so this case counts as unchecked. In 76 adsorptions of molecules on silicon and, less often, its oxide and nitride, mostly weak ones, the mean differences from our values corrected to CCSD(T) were 8% (0.05 eV) for r²SCAN+rVV10, 10% for rev-vdW-DF2, 12% for ωB97M-V, 15% for RPBE-D3 and 17% for HSE06-D3. In 70 random cases, two searches that were at least as thorough as this one differed by over 0.05 eV in five (by up to 1.2 eV, or about 50%), and in a sixth only one of them found a minimum with the molecule whole. So a lower structure is missed in a few per cent or more. In 25 cases, 1.3 to 2 times the area moved the energy by 0.02 eV on average (1%), and 0.19 at most. In 27 cases on nine crystalline faces, a slab half as thick again moved it by 0.01 eV on average (1%) and 0.08 at most, but on rutile TiO₂(110) the thickness moved it by up to 0.3 eV (12%).", "adsorption_energy_eV": {"r²SCAN+rVV10": -2.04, "rev-vdW-DF2": -1.56, "RPBE-D3": -1.52, "HSE06-D3": -2.24, "ωB97M-V": -2.16}, "agreement": "The 5 functionals agree on the sign. They span 0.72 eV, or 35% of r²SCAN+rVV10's value.", "log10_of_the_desorption_rate_per_s": {"about": "Only an estimate, which takes the binding energy for the barrier. Its prefactor of 1e16 per second is assumed, and could be off by two or three powers of ten. Each 0.1 eV of error in the energy is about another, and r²SCAN+rVV10 mostly binds too strongly, so the true rate is probably higher, and may lie outside the range. A reaction may come first.", "150 °C": {"r²SCAN+rVV10": -8, "range_over_the_functionals": [-11, -2]}, "300 °C": {"r²SCAN+rVV10": -2, "range_over_the_functionals": [-4, 3]}}, "in_r²SCAN+rVV10": {"geometry": {"about": "A bond here is a distance within 0.4 Å of the sum of two covalent radii, or 0.3 Å with H.", "binding": "1 of its H is bonded to 1 Hf of the surface; 2 of its N are each bonded to 1 Hf of the surface; its Si is bonded to 1 O of the surface.", "bonds_to_the_surface": {"adsorbate H (which had bonds to 1 Si) to surface Hf (which had bonds to 6 O)": {"ang": [1.99], "bond_index_ICOBI": [0.26]}, "adsorbate N (which had bonds to 2 C and 1 Si) to surface Hf (which had bonds to 6 O)": {"ang": [2.42, 2.42], "bond_index_ICOBI": [0.34, 0.37]}, "adsorbate Si (which had bonds to 1 H and 3 N) to surface O (which had bonds to 3 Hf)": {"ang": [1.76], "bond_index_ICOBI": [0.54]}}, "height_of_its_lowest_N_over_the_outermost_O_ang": 1.13, "its_most_changed_bonds_free_and_adsorbed_ang": {"Si–N": [[1.713, 1.91], [1.718, 1.839], [1.716, 1.751]], "Si–H": [[1.49, 1.572]], "C–N": [[1.448, 1.489], [1.449, 1.485], [1.446, 1.477], [1.447, 1.478]]}, "largest_move_in_the_slab_but_for_H_ang": {"O": 0.19}, "shortest_distance_to_its_periodic_images_ang": 5.55}, "parts_of_the_energy_eV": {"straining_the_slab": 0.7, "straining_the_adsorbate": 2.61, "between_its_periodic_images_without_the_slab": 0.0, "joining_the_two_in_those_shapes": -5.35}, "rVV10's_term_within_the_whole_eV": -0.91, "bader_charges_e": {"net_on_the_adsorbate's_atoms": 0.21, "at_its_closest_bonds_before_and_after": {"adsorbate H (which had bonds to 1 Si)": [-0.72, -0.69], "adsorbate N (which had bonds to 2 C and 1 Si)": [-1.54, -1.43], "surface Hf (which had bonds to 6 O)": [2.69, 2.66], "adsorbate Si (which had bonds to 1 H and 3 N)": [3.12, 3.14]}}, "dipole_of_the_free_adsorbate_debye": 0.69, "shift_of_the_vacuum_level_on_adsorption_eV": -0.79, "other_relaxed_structures": [{"binding": "2 of its N are each bonded to 1 Hf of the surface; its Si is bonded to 1 O of the surface.", "closest_bonds": ["adsorbate N (which had bonds to 2 C and 1 Si) to surface Hf (which had bonds to 6 O), 2.29 Å", "adsorbate Si (which had bonds to 1 H and 3 N) to surface O (which had bonds to 2 Hf), 1.70 Å"], "energy_from_the_same_zero_eV": -2.0}, {"binding": "It is split into C6H18N3Si (bonded to the surface's Hf and O) and H (bonded to the surface's O). Within the adsorbate 1 Si–H bond opened. Within the slab 1 Hf–O bond opened.", "energy_from_the_same_zero_eV": 0.74}], "structure": {"about": "In Å, from the slab's nearest atom, with z along the outward normal.", "cell_ang": [[11.87, 0.0, 0.0], [-4.945, 11.033, 0.0], [0.0, 0.0, 30.0]], "adsorbate": ["Si -0.10 0.25 1.74", "H 0.23 1.74 1.39", "C 1.82 -1.62 2.33", "N 0.40 -1.59 1.86", "C -0.31 -2.61 2.65", "H 1.87 -1.48 3.42", "H 2.40 -0.83 1.86", "H 2.25 -2.59 2.09", "H -1.35 -2.71 2.35", "H -0.25 -2.41 3.73", "H 0.17 -3.58 2.48", "C -2.24 1.88 2.23", "N -1.91 0.55 1.65", "C -2.81 -0.42 2.31", "H -1.60 2.66 1.83", "H -2.11 1.85 3.32", "H -3.27 2.13 2.00", "H -2.58 -0.49 3.38", "H -2.75 -1.40 1.85", "H -3.84 -0.08 2.21", "C 0.06 0.11 4.57", "N 0.44 0.75 3.33", "C 1.30 1.89 3.59", "H -0.70 -0.66 4.42", "H -0.38 0.85 5.26", "H 0.91 -0.34 5.09", "H 2.18 1.57 4.16", "H 1.65 2.34 2.67", "H 0.78 2.66 4.19"], "nearest_atoms_of_the_slab": ["O 0.00 0.00 0.00", "Hf 1.08 2.04 -0.38", "O -3.74 -2.66 0.51", "O 2.59 1.07 0.52", "Hf 0.43 -2.10 -0.51", "Hf -2.08 0.47 -0.77", "O -0.81 -3.67 0.05", "O -0.10 3.89 0.04", "O 2.44 -1.46 -0.65", "O -4.01 -0.09 -0.47", "O -3.22 2.25 -0.71", "O 1.67 -3.80 -0.34", "O -3.06 4.67 0.52", "Hf -1.97 3.90 -0.93", "O -0.82 1.98 -1.54", "Hf 3.61 0.22 -0.93", "Hf -5.22 1.66 -0.67", "O 2.34 3.65 -0.36", "O -6.41 0.12 0.08", "Hf 3.55 -3.23 -0.93", "O -1.59 -1.52 -1.31", "Hf -5.26 -1.76 -0.41", "Hf 0.36 -5.49 -0.38", "Hf -2.64 -3.46 -0.93", "O -5.79 3.72 -0.02", "O 1.97 1.17 -1.97"]}}, "orbital_levels_from_the_vacuum_eV": {"about": "A thin slab's edges differ from a thick crystal's, and may be those of either face. An empty level within 1.2 eV of the vacuum is left out.", "r²SCAN+rVV10": {"clean_slab_over_the_whole_zone": {"highest_filled": -6.84, "lowest_empty": -2.36}, "free_adsorbate": {"highest_filled": -4.91}, "clean_slab_on_the_mesh": {"highest_filled": -6.86, "lowest_empty": -2.3}, "with_the_adsorbate_on_the_mesh": {"highest_filled": -4.91, "lowest_empty": -1.55, "shares_of_those_on_the_adsorbate": [0.97, 0.02]}}, "HSE06": {"clean_slab_over_the_whole_zone": {"highest_filled": -7.52, "lowest_empty": -1.91}, "free_adsorbate": {"highest_filled": -5.6}, "with_the_adsorbate_on_the_mesh": {"highest_filled": -5.56, "shares_of_those_on_the_adsorbate": [0.98]}}}, "runs_below": "They are those on the slab with its adsorbate, and any that ran out of memory. The references' had like inputs, and are left out with their warnings. The first steps were stopped after six on purpose, which the DFT code can call a failure.", "run_times": ["relaxations with a learned potential, and not DFT (137 atoms): 63 s on one shared H100.", "search for poses with the learned potential PET-MAD-S 1.6.0 and D3 (137 atoms): 1,278 s on 16 vCPUs (Intel Xeon).", "r²SCAN+rVV10 first steps from several poses in the DFT code, 3 runs (137 atoms): 377 to 1,110 s each on 8 vCPUs (AMD EPYC, Intel Xeon).", "r²SCAN+rVV10 relaxation, 5 runs (137 atoms): 235 to 544 s each on 8 vCPUs (AMD EPYC).", "run in the DFT code that needed more memory, 3 runs: 261 to 372 s each on 8 vCPUs (AMD EPYC).", "r²SCAN+rVV10 single point, 3 runs (137 atoms): 307 to 495 s each on 16 vCPUs (AMD EPYC, Intel Xeon).", "rev-vdW-DF2 and RPBE single points (137 atoms): 79 s on 8 vCPUs (AMD EPYC).", "HSE06 single point (137 atoms): 18 s on one H200.", "ωB97M-V single point (137 atoms): 38 s on one H200."]}